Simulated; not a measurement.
{"formula": "SnO2", "space_group": "P4_2/mnm", "property": "point defect", "of": {"defect": "interstitial Sn"}, "method": {"name": "r²SCAN supercell at one k-point, searched from several starting structures in PBEsol, relaxed in VASP, given its energies by single points in our DFT code, corrected for its size, and set against HSE06's band edges", "program": "VASP 6.6.1 for the supercells' structures, with our DFT code for their energies, our DFT code for the band edges and the permittivity, and pydefect 0.10.1 for the correction", "known_error": "This sort of defect wasn't checked systematically, but donors' levels deeper than 0.1 eV were 0.4 eV from measured ones on average, and anion vacancies' 0.6 eV; formation energies were 0.5 eV off for Schottky and Frenkel pairs, nearly all in halides, and a like calculation of neutral oxygen vacancies was 0.8 eV off. All those tests but the oxygen vacancies' had VASP's energies for the supercells, and not our DFT code's. The cells weren't relaxed again in our DFT code, which would usually change the energies only slightly."}, "notes": ["Charges from +4 to 0 were calculated, in a supercell of 72 atoms whose images lie 9.5 Å apart. There, at one mean-value k-point, away from Γ, VASP relaxed 22 defect structures with PBEsol, and then, with r²SCAN, the best at each charge that the defect held. A relaxation stops, often at its first step in the second functional, once it is predicted to gain under 4 meV more in the first or 8 meV in the second, and that gain is counted. One that runs out of steps may have up to 50 meV left. The size correction (after Kumagai and Oba) uses a static permittivity of 9.6 to 11.9 by axis.", "The remaining notes are on the crystal's structure and ground state.", "The gap of an oxide of Zn, Cd, In or tetravalent Sn in r²SCAN is often half the real one."], "caution": "Some of these results are doubtful; see the notes after them.", "values": {"host_band_gap_eV": 2.84, "stable_charges": [4, 3, 1, 0], "further_charges_may_be_stable": true, "transition_levels": [{"charges": "+4/+3", "above_valence_band_eV": 2.48, "below_conduction_band_eV": 0.36}, {"charges": "+3/+1", "above_valence_band_eV": 2.75, "below_conduction_band_eV": 0.1}, {"charges": "+1/0", "above_valence_band_eV": 2.82, "below_conduction_band_eV": 0.03, "kind": "shallow donor"}], "formation_energy_with_fermi_level_at_valence_band_top_eV": {"+4": -5.09, "+3": -2.6, "+2": 0.15, "+1": 2.89, "0": 5.71}, "formation_energy_with_fermi_level_in_mid_gap_eV": 0.6, "growth_for_these_energies": {"favours_the_defect": "most", "chemical_potentials_from_elements_at_0_K_eV": {"Sn": 0.0}, "in_equilibrium_with": ["elemental Sn"]}, "opposite_growth": {"chemical_potentials_from_elements_at_0_K_eV": {"Sn": -3.41}, "in_equilibrium_with": ["O₂ gas at 1000 K and 1 bar"], "adds_to_formation_energy_eV": 3.41}, "unpaired_electrons": {"+4": 0, "+3": 1}}, "structure": {"cell": {"a": 4.76, "c": 3.201}, "sites": [["Sn", "2a", 0, 0, 0], ["O", "4f", 0.3059, 0.3059, 0]], "relaxed_in": "r²SCAN", "starting_structure": "a calculated one from the Materials Project"}, "ground_state": {"method": "r²SCAN", "program": "our DFT code", "energy_above_hull_meV_per_atom": 0, "magnetic_order": "none"}, "notes_on_the_results": {"notes": ["Aligned by the mean electrostatic potential, HSE06's valence-band top lies 0.90 eV below r²SCAN's, and its conduction-band bottom 0.15 eV above r²SCAN's, whose gap is 1.80 eV with the supercell's settings. These values leave out spin–orbit coupling, which hardly changes the ground state's gap. Unless it is said below, a deep level stays put while those edges move, so its depth changes by that edge's shift.", "The formation energies and levels are from single points in our DFT code with r²SCAN, at the same k-point, on the structures that VASP relaxed: the perfect cell's and the defect's at charges of +4, +3, +2 and +1. The elements' energies are our DFT code's too, as the chemical potentials are. The structures, the spins, the orbitals that decide which states count, the band masses and the relaxation that follows a capture are VASP's. So are r²SCAN's own gap and band edges above. Any other structure's energy is VASP's, plus the two codes' difference at the nearest of those charges.", "The level (+3/+1) takes more than one electron at once, but there the charge +2 lies 0.00 eV higher, so near that a negative U isn't shown. The level (+1/0) is shallow: no deeper state of its electron was found by a search that began in PBEsol, and a hydrogen-like model with a calculated band mass of 0.22 free-electron masses binds it by roughly 0.025 eV. At a charge of +3 the electron has a wide orbital made of the band's own states, so that electron's energy is counted from the conduction-band bottom, and moves with it from r²SCAN to HSE06.", "At a charge of +2, it has 6 O at 1.98 to 2.11 Å. At a charge of +3, with one unpaired electron, it has 6 O at 1.98 to 2.11 Å. At a charge of +4, it has 6 O at 1.97 to 2.10 Å.", "The following capture's numbers are only for information, and aren't settled, since a carrier has a wide orbital, which so small a cell confines. At a charge of +3 the defect can capture a hole from the valence-band top, which frees 2.49 eV. The atoms then move, by 0.3 amu^½ Å in mass-weighted distance, and give 0.31 eV to phonons, so the emission peaks at 2.18 eV. Of that relaxation, 0.28 eV is the correction for the cell's size, mostly for the ions' polarisation beyond it. The motion and its forces are only those within the cell. They relax too little within the cell for the phonons' energy to be told from noise, but by a classical estimate the band is 0.30 eV wide at half its height at 300 K. As it came, that energy is 78 meV, for a Huang–Rhys factor of 3.9, which is only for information. The two states' parabolas cross 3.9 eV up, which is the classical barrier to capture without light. Any error in HSE06's gap passes into these energies.", "No run was made at a negative charge, since the search stops where PBEsol shows no level of the defect's own for more electrons, so such a state isn't ruled out.", "These further numbers aren't settled. A state at a charge of 0 isn't counted, since some of the charge is in a band. If it is counted, then by r²SCAN's own states, at +4, +3, +2, +1 and 0, (+1/0) lies 1.02 eV inside the conduction band. A carrier in a wide orbital is counted from its band edge there, and moves with it from r²SCAN to HSE06. The energy of so spread an electron depends on the cell. At its one k-point, the perfect crystal's lowest empty level lies 0.97 eV above the conduction-band bottom.", "O₂ is taken as no richer than at 1000 K and 1 bar, and all else is at 0 K. With the Fermi level less than 1.27 eV above the valence-band top its energy is below zero, so it would form until it had pushed the Fermi level back.", "The size correction reaches 4.2 eV, so the energy at a charge of +4, +3 and +2 is less sure. Each charge's spin was chosen in PBEsol, at a k-point that splits degenerate levels, so a higher one may be the true one. Only the nearest neighbours are listed, so longer bonds may be left out. HSE06 often makes so wide a gap too narrow, by a few tenths of an eV or, in the widest, by over 2 eV, so levels may lie further from one edge or both than is given, and one just inside the true gap may be missed. The edges' error also passes into the formation energies of charged states, and of those with a shallow or localised carrier.", "The remaining notes are on the crystal's structure and ground state.", "The crystal's relaxation began in space group Pnnm with 6 atoms in the primitive cell, and ended within 0.03 Å of the higher symmetry of space group P4_2/mnm."]}, "run_times": {"this_property": ["Our DFT code, r²SCAN single point, 6 runs: from 5 s (6 atoms, 175 k-points) to 75 s (73 atoms, 1 k-point, spin-polarised, charged cell) on 4 vCPUs, summing to 4.0 min.", "Our DFT code, HSE06 single point (6 atoms, 175 k-points): 10 s on 16 vCPUs (AMD EPYC).", "Our DFT code, r²SCAN single point with band energies (6 atoms, 250 k-points, bands at 4 k-points): 5 s on 4 vCPUs (AMD EPYC).", "Our DFT code, r²SCAN DFPT Γ-point phonons, permittivity and Born charges with their ground state (6 atoms, 192 k-points, further k-points of its own for the field's response): 42 s on 4 vCPUs (AMD EPYC).", "pydefect, finite-size charge corrections, 22 runs: 2 to 3 s each on 4 vCPUs, summing to 46 s.", "Its runs, timed or not, include those on the perfect crystal, and any on an element, but not those behind its hull of competing phases."]}}